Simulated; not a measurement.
{"reaction": "SbH2(nPr) → SbH + C3H8", "what": "Reductive elimination of H–nPr from dihydrido(propyl)antimony, in the gas", "ligands": {"nPr": "propyl"}, "about": "Each species is calculated as one uncharged molecule in vacuum, in its lowest form found, whatever its form in a real solid, liquid or vapour. Molecules are chosen to fill series, and some have never been made.", "series": ["Reductive elimination of H–nPr from MH2(nPr), in the gas", "Reductive elimination of H–X from SbH2X, in the gas"], "method": {"program": "The DFT code, in Gaussian basis sets, with all electrons and scalar relativity (X2C).", "structures": "Shapes, conformers and spins were searched with the learned potential OrbMol-v2. The lowest few of each spin were then relaxed in PBE0-D3(BJ), which also gave the harmonic vibrations. That used x2c-TZVPPall on C and H, and the energies' basis on other atoms.", "energies": "Single points on those structures, each with a search for lower electronic states, in x2c-TZVPPall (quadruple zeta from K on) with added diffuse functions, and with no counterpoise correction. Open shells are unrestricted, and so is a singlet where that lowers it. Each species has the spin that is lowest in ωB97M-V, which is the main method. ωB97M(2) is a double hybrid.", "CCSD(T)": "On restricted Hartree–Fock orbitals, in x2c-TZVPPall, plus MP2's change on going to x2c-QZVPPall with added diffuse functions. Hf to Hg instead have cc-pwCVTZ-PP and cc-pwCVQZ-PP, with core potentials. The valence is correlated, with any shells just under it, and the rest is frozen. It isn't extrapolated to a complete basis.", "thermal_terms": "An ideal gas at 1 bar, of rigid rotors with PBE0-D3(BJ)'s unscaled harmonic vibrations. The entropy of modes under about 100 cm⁻¹ is damped by Grimme's formula. Only one conformer counts, so entropies and free energies of floppy molecules are rough. All the methods share these terms, and the spin–orbit shift.", "charges_and_bond_orders": "Intrinsic charges and spin populations come from the DFT code's own form of intrinsic atomic orbitals, and bond orders are Wiberg–Mayer indices in similar orbitals.", "spin_orbit_coupling": "Its shift is that of self-consistent two-component PBE0, in a triple-zeta basis with spin–orbit core potentials on heavy atoms. A light degenerate radical has its first-order lowering instead, and a free F, Cl or Br atom has its hydride's shift plus that lowering (an atom's from the DFT code's built-in PBE atom)."}, "check_against_measurements": "This reaction counts as unchecked, as the check had too few cases like it. On 16 measured enthalpies of reductive elimination (of H2, CH4, SiH4 or a halogen, mostly from groups 13 and 14), ωB97M-V is off by a mean of 11 kJ/mol (3.7%), and passes the marks that were set beforehand.", "check_of_the_search": "Of 139 random reactions that were searched again, with 2.5 times the effort and other random starts, 0 of 263 species and 2 of 32 saddles came out over 4 kJ/mol lower. The largest fall in a barrier was 41 kJ/mol (13%). The reaction enthalpies moved by a mean of 0.1 kJ/mol (0.04%). That leaves out 1 whose repeat hadn't ended.", "products_less_reactants": {"enthalpy_at_298_K_kJ_per_mol": {"ωB97M-V": 63.2, "PBE0-D3(BJ)": 67.9, "r²SCAN-D4": 61.2, "ωB97M(2)": 68.8, "CCSD(T)": 64.2}, "agreement": "The 5 values agree on its sign. They span 8 kJ/mol, or 12% of ωB97M-V's.", "its_parts_kJ_per_mol": {"ωB97M-V electronic energy": 61.6, "spin–orbit shift": -4.2, "PBE0-D3(BJ) zero-point energy": 2.0, "heating to 298 K": 3.7}, "PBE0-D3(BJ)_entropy_at_298_K_J_per_mol_K": 135, "ωB97M-V_Gibbs_energy_at_1_bar_kJ_per_mol": {"298 K": 23, "500 K": -5, "700 K": -33}, "D3(BJ)_dispersion's_part_of_PBE0's_value_kJ_per_mol": 9.7}, "barrier": {"path": "One step, in the reactant's spin, in which a hydrogen moves from the centre to the ligand, which leaves. No other mechanism was searched, and one may be faster. No saddle in the product's spin was searched, nor the crossing to it, so the real rate may be higher or lower by powers of ten.", "search": "It's the lowest found in 24 tries with the learned potential OrbMol-v2, refined in PBE0-D3(BJ). Only the potential's own saddle, which lies close by, was followed downhill to both sides.", "check_against_measurements": "This reaction counts as unchecked, as the check had too few cases like it. A check on 9 measured activation energies (of β-hydride elimination from alkyls of B, Al and Ga, and of the decay of SiH4, Si2H6 and GeH4) missed its marks, as only 5 gave a saddle in PBE0. With ωB97M-V added for such saddles, 9 of the same cases give one, and ωB97M-V is off by a mean of 10 kJ/mol (6.3%), and most on Si2H6, whose saddle lies under its products. Its changes between like molecules are 83% off, and too few are clear for a verdict.", "notes": ["The saddle is a singlet, and leads to products of that spin or to their complex. Reaching the triplet product needs a change of spin, and a saddle in that spin may lie lower."], "from_the_separate_reactants_to_the_saddle_without_tunnelling": {"enthalpy_at_298_K_kJ_per_mol": {"ωB97M-V": 180.3, "PBE0-D3(BJ)": 173.4, "r²SCAN-D4": 170.3, "ωB97M(2)": 180.6, "CCSD(T)": 178.2}, "agreement": "The 5 values agree on its sign. They span 10 kJ/mol, or 6% of ωB97M-V's.", "its_parts_kJ_per_mol": {"ωB97M-V electronic energy": 185.8, "spin–orbit shift": -1.2, "PBE0-D3(BJ) zero-point energy": -4.1, "heating to 298 K": -0.2}, "PBE0-D3(BJ)_entropy_at_298_K_J_per_mol_K": 6, "ωB97M-V_Gibbs_energy_at_1_bar_kJ_per_mol": {"298 K": 178, "500 K": 178, "700 K": 177}, "D3(BJ)_dispersion's_part_of_PBE0's_value_kJ_per_mol": 0.2}, "saddle_in_PBE0-D3(BJ)": {"imaginary_wavenumber_cm⁻¹": 1163, "breaking": [{"bond": "Sb–H", "length_Å": 1.764, "order": 0.63}, {"bond": "Sb–C", "length_Å": 2.446, "order": 0.67}], "forming": [{"bond": "C–H", "length_Å": 1.469, "order": 0.34}], "moving_hydrogen's_intrinsic_charge_e": 0.09, "centre's_intrinsic_charge_e": 0.03, "atoms_Å": "Sb 0.000 0.000 0.000; H -1.146 -0.515 1.165; H 0.198 -1.697 -0.438; C 3.614 -2.937 0.077; C 2.667 -1.764 -0.142; C 1.310 -2.012 0.469; H 4.592 -2.738 -0.365; H 3.762 -3.130 1.141; H 3.222 -3.850 -0.377; H 3.090 -0.850 0.279; H 2.560 -1.583 -1.217; H 1.270 -1.908 1.550; H 0.945 -3.018 0.230"}}, "rates": {"method": "Transition-state theory for this one path, with no tunnelling or recrossing. It's capped where the step or its reverse would outrun the collisions of hard spheres 5 Å across. No saddle in the product's spin was searched, nor the crossing to it, so the real rate may be higher or lower by powers of ten. It's the forward rate alone, in the high-pressure limit, so a small molecule at a reactor's pressure can be far slower, and a surface far faster. The rates aren't checked against measurements, and an error of 10 kJ/mol changes one 8-fold at 300 °C. The methods share their entropies, whose error can be tenfold too, and isn't in the spread.", "200 °C": {"log10_of_the_rate_per_s": {"ωB97M-V": -6.6, "PBE0-D3(BJ)": -5.9, "r²SCAN-D4": -5.5, "ωB97M(2)": -6.7, "CCSD(T)": -6.4}, "spread_across_methods_in_powers_of_ten": 1.1, "in_ωB97M-V": {"set_by": "the saddle", "ΔH_kJ_per_mol": 179, "log10_of_the_prefactor_of_exp(−ΔH/RT)_per_s": 13.2}}, "300 °C": {"log10_of_the_rate_per_s": {"ωB97M-V": -3.1, "PBE0-D3(BJ)": -2.5, "r²SCAN-D4": -2.2, "ωB97M(2)": -3.1, "CCSD(T)": -2.9}, "spread_across_methods_in_powers_of_ten": 0.9, "in_ωB97M-V": {"set_by": "the saddle", "ΔH_kJ_per_mol": 179, "log10_of_the_prefactor_of_exp(−ΔH/RT)_per_s": 13.2}}, "400 °C": {"log10_of_the_rate_per_s": {"ωB97M-V": -0.6, "PBE0-D3(BJ)": -0.1, "r²SCAN-D4": 0.2, "ωB97M(2)": -0.6, "CCSD(T)": -0.4}, "spread_across_methods_in_powers_of_ten": 0.8, "in_ωB97M-V": {"set_by": "the saddle", "ΔH_kJ_per_mol": 178, "log10_of_the_prefactor_of_exp(−ΔH/RT)_per_s": 13.2}}}, "species": [{"species": "SbH2(nPr)", "name": "dihydrido(propyl)antimony", "formula": "C3H9Sb", "spin": "singlet", "starts_relaxed": {"by the learned potential": 32, "by DFT, until clearly higher": 3}, "in_PBE0-D3(BJ)": {"bonds_to_the_centre": [{"ligand": "H", "count": 2, "distances_Å": {"Sb–H": 1.713}, "bond_order": 0.97, "relaxed_force_constant_N_per_m": 222, "ligand's_intrinsic_charge_e": -0.11}, {"ligand": "nPr", "count": 1, "distances_Å": {"Sb–C": 2.167}, "bond_order": 0.96, "relaxed_force_constant_N_per_m": 197, "ligand's_intrinsic_charge_e": -0.19}], "angles_degrees": {"C–Sb–H": [94], "H–Sb–H": [91]}, "centre's_charge_e": {"intrinsic": 0.4, "Bader": 0.98}, "dipole_moment_D": 0.92, "highest_filled_level_eV": -6.88, "orbital_gap_eV": 6.39, "zero_point_energy_kJ_per_mol": 281.2, "entropy_at_298_K_J_per_mol_K": 345, "strongest_harmonic_infrared_bands_[cm⁻¹,km/mol]": [[830, 31], [1943, 331], [3040, 33], [3055, 29], [3117, 79]], "atoms_Å": "Sb 0.000 0.000 0.000; H 0.503 0.127 -1.633; H 1.124 1.202 0.477; C 3.661 -2.650 0.268; C 2.771 -1.463 -0.072; C 1.351 -1.637 0.436; H 4.677 -2.506 -0.106; H 3.721 -2.798 1.349; H 3.271 -3.571 -0.170; H 3.200 -0.549 0.349; H 2.755 -1.314 -1.156; H 1.335 -1.762 1.522; H 0.889 -2.532 0.011"}}, {"species": "SbH", "name": "antimony monohydride", "formula": "HSb", "spin": "triplet", "⟨S²⟩_in_ωB97M-V": 2.005, "spins_tried": ["singlet", "triplet"], "starts_relaxed": {"by the learned potential": 18, "by DFT, until clearly higher": 2}, "in_PBE0-D3(BJ)": {"bonds_to_the_centre": [{"ligand": "H", "count": 1, "distances_Å": {"Sb–H": 1.716}, "bond_order": 0.99, "relaxed_force_constant_N_per_m": 221, "ligand's_intrinsic_charge_e": -0.08}], "centre's_charge_e": {"intrinsic": 0.08, "Bader": 0.33}, "centre's_intrinsic_spin_population": 2.05, "dipole_moment_D": 0.19, "highest_filled_level_eV": -6.46, "orbital_gap_eV": 3.59, "zero_point_energy_kJ_per_mol": 11.6, "entropy_at_298_K_J_per_mol_K": 212, "strongest_harmonic_infrared_bands_[cm⁻¹,km/mol]": [[1936, 176]], "atoms_Å": "Sb 0.000 0.000 0.000; H -1.532 -0.690 0.351"}}, {"species": "C3H8", "name": "propane", "formula": "C3H8", "smiles": "CCC", "spin": "singlet"}], "run_times": ["search over shapes, conformers and spins, with the learned potential OrbMol-v2, 3 runs (2 to 13 atoms): 10 to 66 s each on 4 vCPUs (AMD EPYC).", "PBE0-D3(BJ) relaxations and vibrations, in the DFT code, 3 runs (2 to 13 atoms): 12 to 200 s each on 4 vCPUs (AMD EPYC).", "single points in four functionals, with PBE0's charges and bond orders, in the DFT code, 4 runs (2 to 13 atoms): 19 to 155 s each on 4 vCPUs (AMD EPYC).", "PBE0 single points without and with spin–orbit coupling, in the DFT code, 4 runs (2 to 13 atoms): 6 to 15 s each on 4 vCPUs (AMD EPYC).", "CCSD(T) in a triple-zeta basis, and MP2 in a quadruple-zeta one, in the DFT code, 2 runs (13 atoms): 39 to 41 s each on 16 vCPUs (AMD EPYC).", "CCSD(T) in a triple-zeta basis, and MP2 in a quadruple-zeta one, in the DFT code (2 atoms): 8 s on 4 vCPUs (AMD EPYC).", "CCSD(T) in a triple-zeta basis, and MP2 in a quadruple-zeta one, in the DFT code (11 atoms): 12 s on 8 vCPUs (AMD EPYC).", "search for the saddle point, with the learned potential OrbMol-v2 (13 atoms): 174 s on 4 vCPUs (AMD EPYC).", "PBE0-D3(BJ) saddle search and vibrations, in the DFT code (13 atoms): 118 s on 4 vCPUs (AMD EPYC)."]}